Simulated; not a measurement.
{"film": "amorphous Ga–Zn oxide (Ga:Zn = 5:1)", "defect": "one H in an oxygen vacancy", "method": "Plane-wave PAW DFT in VASP 6.6.1, with the potentials In_d, Ga_d_GW, Zn, O and H, at 450 eV, in a periodic amorphous cell of about 72 metal atoms, made self-consistent at the one k-point (¼, ¼, ¼). Each run begins with a rough one in PBEsol, which in a charged cell gives a BRMIX warning, as it starts from neutral atoms. Every run is a single point at a structure that r²SCAN relaxed in our DFT code, in a cell that a learned potential had quenched. A defect's structure is a minimum from a search about one site. It needn't be the lowest there, nor its charge the stable one. The cell has one defect for about 100 O, and a uniform background cancels any charge. Its O are matched to the perfect film's by the least movement, which also names any vacant site, and a distance from the defect is from the nearest of that site and its H. r²SCAN and LAK are meta-GGAs, and HSE06 is a screened hybrid. A shift is a core electron's binding energy, as XPS sees it, less its element's mean in the perfect cell. An initial-state shift has no hole, and is that of the depth of r²SCAN's 1s level, for the metals too. A shift with the hole comes from the cost in total energy of taking an electron from one atom's O 1s, In 3d, Ga 2p or Zn 2p shell and out of the cell, while the valence electrons relax, without spin, and the atoms and the other core electrons are held. That cost less the 1s level's depth is set against its mean over eight O, or two atoms of that metal, drawn at random from the perfect cell, and the difference is added to the initial-state shift. A defect's cell is aligned with the perfect one on the levels of the half of the atoms that lie furthest from the defect. The atoms described are any hydroxyl's O, the nearest metal to any H on metal and, where electrons are trapped, the nearby metal or pair of metals whose spheres gain most s electrons in r²SCAN. Beside an H, those must also match the metals that hold the electrons in our DFT code. If that leaves no O or no metal, the most changed one is added, which is that within 4 Å whose 1s level the defect moves most, up or down. In, Ga and Zn count as bonded to O within 2.65, 2.35 and 2.5 Å, and to H within 2.45, 2.2 and 2.25, and H to O within 1.3.", "film's_making": "The film is modelled by 8 cubic, periodic and stoichiometric cells of 174 atoms, with no surface and no hydrogen of their own. A learned potential cooled each from a melt, at 10 K/ps from 1,900 to 700 K, at no pressure. r²SCAN relaxed the cells to zero pressure, though a cube keeps a shear stress of about 1 GPa, and aged them: it put a vacancy (neutral, and +2) or a proton at each O, or a hydride beside each metal atom, relaxed, undid that and relaxed again, and kept any form that was over 0.04 eV lower with no O–O or metal–metal bond. A wider search can still find lower ones. A sputtered or ALD film isn't made so, and its structure may differ.", "known_errors": "An initial-state shift can have the wrong sign beside a defect: in our first 450 or so defects, r²SCAN's hole added 0.4 to 1.0 eV at a hydroxyl, and took 0.3 to 1.0 eV from a metal with trapped electrons, 0.2 ± 0.1 from a hydride's metal and 0.1 ± 0.2 from an O beside a vacancy. Beside a charged defect that was alone, with no free carriers, the shifts would be roughly 0.2 eV higher for each positive charge and lower for each negative one, which can be 100% of them, and that isn't added. The few drawn atoms leave the zero of the shifts with a hole unsure by about 0.04 eV, or 8% of a shift of 0.5 eV. In five defects' cells, a cutoff of 600 eV or four k-points moved r²SCAN's shifts by at most 0.01 eV, or 2% of their mean size. Between gases, such shifts were within about 5% of those of PySCF with all electrons, though each metal had only two or three gases. No larger cell was tried, and no second code has repeated a film.", "lab_check": "Against hydroxyls' measured O 1s shifts in eight crystalline hydroxides and oxyhydroxides, r²SCAN's were 14% (0.16 eV) off on average, mostly too small, which passes our bar of 25%. LAK's and HSE06's were 12% off. In amorphous InGaZnO₄, ZnGa₂O₄ and ZnAl₂O₄, seven separations of O 1s from a metal's line, less the same in that metal's own oxide, were 92% (0.23 eV) off in r²SCAN, which misses that bar, though the sources themselves scatter by 0.1 to 0.3 eV. The shifts of metal–metal bonds in GaSe and InSe had the right sign and were 33% too small, but are too few for a test. No shift at a vacancy or a hydride was checked.", "series": "XPS shifts: single H atoms in oxygen vacancies in amorphous Ga–Zn oxide (Ga:Zn = 5:1)", "cell": {"name": "cell 3, site 92", "atoms_with_no_defect": "Ga60 Zn12 O102", "side_Å": 12.83, "film's_density_g/cm³": 5.2}, "charge": "+1", "hydrogen_is": "H on metal", "metals_about_the_vacant_site_in_the_perfect_film": "Ga3", "atoms_within_4_Å_of_the_defect_or_described_below,_by_their_numbers_in_this_cell,_xyz_in_Å": "the vacant site: 0.32 -0.53 -0.15; H 173: 0.00 0.00 0.00; Ga 40: -1.39 -0.49 0.48; Ga 33: 0.11 1.06 -1.84; O 159: 1.72 1.54 -0.91; O 73: -0.33 -0.47 -2.75; O 83: -2.32 -1.33 -0.93; O 135: -2.60 0.76 1.03; O 115: -1.41 -1.65 1.93; O 129: -1.38 2.15 -1.55; O 92: 1.47 -1.30 2.52; O 112: 2.24 -0.65 -2.60; Ga 48: 2.43 -2.32 1.27; Zn 68: 3.21 0.25 -1.05; O 134: 3.44 -1.51 -0.01; Ga 34: -2.04 -0.90 -2.76; O 163: 1.67 -3.75 0.53; Zn 67: -2.88 2.24 -0.19; O 90: 0.83 2.65 2.43; Ga 14: -0.11 -1.85 3.27; O 89: 0.41 -3.44 -2.43; Ga 52: 1.61 -2.28 -3.19; Ga 11: 1.94 3.35 -0.83", "atoms": [{"line": "O 1s of atom 159", "is": "the most changed O within 4 Å", "neighbours_(and_how_many_O_each_metal_has)": "Ga at 1.83 Å (4 O), Ga at 1.92 Å (4 O), Zn at 1.98 Å (4 O)", "from_the_defect_Å": 2.48, "in_the_perfect_film": "Ga at 1.79 Å (4 O), Zn at 1.94 Å (5 O), Ga at 1.97 Å (6 O)", "moved_from_there_Å": 0.21, "initial-state_shift_in_r²SCAN_eV": 0.27, "of_which_the_change_from_the_perfect_film_eV": 0.59, "shift_with_the_hole_eV": {"r²SCAN": 0.21, "LAK": 0.19, "HSE06": 0.21}}, {"line": "Ga 2p of atom 40", "is": "the nearest metal to an H on metal", "neighbours": "O at 1.82, 1.86 and 1.88 Å; H at 1.55 Å; nearest metal Ga at 3.14 Å", "from_the_defect_Å": 1.55, "in_the_perfect_film": "O at 1.82, 1.82, 1.86 and 1.88 Å; nearest metal Ga at 3.13 Å", "moved_from_there_Å": 0.13, "initial-state_shift_in_r²SCAN_eV": 0.23, "of_which_the_change_from_the_perfect_film_eV": 0.05, "shift_with_the_hole_eV": {"r²SCAN": 0.2, "LAK": 0.17, "HSE06": 0.17}}], "other_atoms_within_4_Å": {"columns": "the atom (and its neighbours), its distance from the defect in Å, its initial-state shift in r²SCAN, and the change in that from the perfect film, in eV", "rows": ["Ga 33 (4 O and 1 H, was 6 O) 2.13 0.15 0.10", "O 73 (Ga2, was Ga3) 2.68 -0.57 -0.22", "O 83 (Ga3) 2.83 0.49 -0.09", "O 135 (Ga2Zn) 2.90 -0.17 -0.14", "O 115 (Ga3) 2.90 0.62 0.10", "O 129 (Ga2Zn) 2.98 0.09 0.21", "O 92 (Ga3) 3.01 0.60 0.20", "O 112 (Ga2Zn, was Ga3Zn) 3.11 -0.19 -0.03", "Ga 48 (4 O) 3.12 0.46 0.45", "Zn 68 (4 O, was 5 O) 3.13 0.08 0.17", "O 134 (Ga2Zn2) 3.28 0.36 0.24", "Ga 34 (4 O) 3.53 0.15 -0.12", "O 163 (GaZn2) 3.56 -0.05 0.40", "Zn 67 (4 O) 3.65 -0.07 0.00", "O 90 (Ga2) 3.69 -0.71 0.08", "Ga 14 (4 O) 3.70 0.07 0.04", "O 89 (Ga2Zn) 3.70 0.36 0.45", "Ga 52 (4 O, was 5 O) 3.74 0.15 0.21", "Ga 11 (4 O) 3.96 0.38 0.31"]}, "initial-state_shifts_in_r²SCAN_of_the_cell's_101_O": {"mean_change_from_the_perfect_film_of_the_12_within_4_Å_eV": 0.15, "greatest_eV": {"here": 1.07, "at_the_same_sites_in_the_perfect_film": 0.97}, "number_over_+0.8_eV": {"here": 5, "at_the_same_sites_in_the_perfect_film": 2}}, "rough_addition_to_the_shifts_beside_the_defect_if_it_were_alone,_with_no_background_or_free_carriers,_as_a_point_charge_in_the_film's_calculated_static_permittivity_eV": 0.24, "mean_seconds_for_one_hole_on_16_vCPUs,_with_the_last_two_starting_from_r²SCAN's_orbitals": {"the start in PBEsol": 252, "r²SCAN": 308, "LAK": 424, "HSE06": 2904}, "run_times": ["r²SCAN ground state, with core levels and field gradients, in VASP, 2 runs (174 atoms): 633 to 694 s each on 16 vCPUs (Intel Xeon).", "single points with a core hole in r²SCAN, then LAK, then HSE06, in VASP, 2 runs (174 atoms): 3,755 to 4,023 s each on 16 vCPUs (AMD EPYC).", "LAK ground state, with core levels and field gradients, in VASP (174 atoms): 680 s on 16 vCPUs (AMD EPYC).", "HSE06 ground state, with core levels and field gradients, in VASP (174 atoms): 3,561 s on 16 vCPUs (AMD EPYC)."]}